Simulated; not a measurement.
{"formula": "Cu6SnWS8", "space_group": "F-43m", "property": "phonon spectrum", "method": {"name": "harmonic phonons by finite displacements in r²SCAN", "program": "The DFT code for the forces and phonopy 4.13 for the interpolation, with our own scripts for the force constants and sums", "known_error": "In our tests of r²SCAN on insulators without moments, the highest optical frequency at Γ, without any longitudinal shift, was typically 1.3% from the measured one (91 crystals) and the entropy at 298 K 1.2% (62), with nine in ten within about 6 and 4%, but one soft polar mode was 30% too low."}, "notes": ["The force constants are from frozen waves at 3 distinct wavevectors, on a superlattice that is at least 15 Å across.", "The LO–TO splitting is from Born charges and ε∞ found by perturbation theory with r²SCAN.", "The sums over the modes are given whether or not the crystal survives to each temperature, and leave out anharmonicity and thermal expansion.", "An instability between the calculated wavevectors could be missed, as could a weak one to a uniform strain.", "The Debye temperature is that of a Debye spectrum with the same mean frequency, and can lie far from the usual one, which rests on the sound waves.", "The dispersion's lines are in the reciprocal axes of the conventional cell, and run from Γ up to the wave that doubles the primitive cell. A point with * is interpolated, which is least sure for the lowest branches, and can make a real mode imaginary. At ζ = 0 the longitudinal modes have their shift for that direction.", "The values leave out spin–orbit coupling.", "The remaining notes are on the crystal's structure and ground state.", "r²SCAN puts Cu's and Ag's filled d levels too high, so such a compound's gap is typically 0.6 to 1.1 eV too narrow, and can close."], "caution": "The crystal's structure or ground state is in some doubt; see the notes after the results.", "structure": {"cell": {"a": 10.808}, "sites": [["Cu", "24f", 0.2515, 0, 0], ["Sn", "4c", 0.25, 0.25, 0.25], ["W", "4a", 0, 0, 0], ["S", "16e", 0.3803, 0.3803, 0.3803], ["S", "16e", 0.8795, 0.8795, 0.8795]], "relaxed_in": "r²SCAN", "starting_structure": "a calculated one from the Materials Cloud three-dimensional crystals database, as copied in the data set Massive Atomic Diversity"}, "values": {"has_imaginary_modes": false, "highest_frequency_cm-1": 439, "optical_frequencies_at_gamma_cm-1": [56, 56, 56, 71, 71, 71, 84, 84, 84, 117, 117, 125, 125, 125, 140, 140, 140, 169, 169, 169, 172, 233, 233, 233, 253, 253, 253, 253, 253, 274, 274, 274, 289, 289, 289, 292, 292, 329, 329, 329, 336, 427, 427, 427, 439], "frequencies_at_zone_boundary_cm-1": {"L": [38, 38, 63, 63, 71, 75, 76, 76, 79, 90, 90, 107, 116, 116, 121, 121, 122, 131, 153, 153, 156, 156, 163, 171, 232, 232, 234, 256, 256, 260, 260, 262, 273, 275, 275, 286, 287, 287, 292, 292, 311, 329, 329, 363, 425, 425, 430, 438], "X": [52, 52, 58, 70, 70, 70, 82, 82, 92, 93, 93, 108, 115, 117, 118, 118, 135, 138, 138, 141, 161, 162, 164, 164, 231, 234, 234, 258, 259, 259, 262, 262, 275, 275, 275, 284, 285, 289, 289, 292, 308, 330, 330, 368, 425, 425, 428, 438]}, "dispersion_cm-1": {"(ζ, 0, 0)": {"ζ = 0": [0, 0, 0, 56, 56, 56, 71, 71, 71, 84, 84, 84, 117, 117, 125, 125, 125, 140, 140, 142, 169, 169, 169, 172, 233, 233, 233, 253, 253, 253, 253, 255, 274, 274, 274, 289, 289, 292, 292, 294, 329, 329, 336, 336, 427, 427, 429, 439], "ζ = 1/2*": [35, 35, 56, 57, 68, 68, 75, 75, 83, 86, 86, 88, 116, 117, 122, 122, 126, 139, 139, 149, 160, 167, 167, 170, 232, 233, 233, 256, 256, 256, 257, 258, 275, 275, 275, 289, 289, 289, 289, 292, 316, 329, 329, 358, 426, 426, 428, 439], "ζ = 1": [52, 52, 58, 70, 70, 70, 82, 82, 92, 93, 93, 108, 115, 117, 118, 118, 135, 138, 138, 141, 161, 162, 164, 164, 231, 234, 234, 258, 259, 259, 262, 262, 275, 275, 275, 284, 285, 289, 289, 292, 308, 330, 330, 368, 425, 425, 428, 438]}, "(ζ, ζ, 0)": {"ζ = 0": [0, 0, 0, 56, 56, 56, 71, 71, 71, 84, 84, 84, 117, 117, 125, 125, 125, 140, 140, 142, 169, 169, 169, 172, 233, 233, 233, 253, 253, 253, 253, 255, 274, 274, 274, 289, 289, 292, 292, 294, 329, 329, 336, 336, 427, 427, 429, 439], "ζ = 1/2*": [38, 50, 65, 65, 68, 69, 77, 82, 83, 87, 90, 98, 115, 117, 120, 122, 125, 139, 140, 153, 156, 161, 165, 170, 232, 232, 234, 256, 257, 259, 259, 260, 274, 275, 276, 286, 288, 289, 290, 291, 312, 329, 330, 363, 425, 426, 429, 438], "ζ = 1": [52, 52, 58, 70, 70, 70, 82, 82, 92, 93, 93, 108, 115, 117, 118, 118, 135, 138, 138, 141, 161, 162, 164, 164, 231, 234, 234, 258, 259, 259, 262, 262, 275, 275, 275, 284, 285, 289, 289, 292, 308, 330, 330, 368, 425, 425, 428, 438]}, "(ζ, ζ, ζ)": {"ζ = 0": [0, 0, 0, 56, 56, 56, 71, 71, 71, 84, 84, 84, 117, 117, 125, 125, 125, 140, 140, 142, 169, 169, 169, 172, 233, 233, 233, 253, 253, 253, 253, 255, 274, 274, 274, 289, 289, 292, 292, 294, 329, 329, 336, 336, 427, 427, 429, 439], "ζ = 1/4*": [26, 26, 56, 63, 63, 63, 72, 72, 83, 85, 87, 87, 116, 116, 123, 123, 124, 138, 144, 144, 165, 165, 166, 172, 232, 232, 234, 254, 254, 256, 256, 258, 274, 275, 275, 289, 289, 290, 291, 291, 318, 329, 329, 355, 426, 426, 429, 439], "ζ = 1/2": [38, 38, 63, 63, 71, 75, 76, 76, 79, 90, 90, 107, 116, 116, 121, 121, 122, 131, 153, 153, 156, 156, 163, 171, 232, 232, 234, 256, 256, 260, 260, 262, 273, 275, 275, 286, 287, 287, 292, 292, 311, 329, 329, 363, 425, 425, 430, 438]}}, "density_of_states": {"bin_width_cm-1": 25, "percent_of_modes": [0, 3, 10, 11, 10, 7, 9, 0, 0, 6, 14, 13, 2, 4, 2, 0, 1, 7]}, "mean_frequency_cm-1": 205, "mean_frequency_by_element_cm-1": {"Cu": 129, "Sn": 143, "W": 165, "S": 276}, "debye_temperature_of_the_mean_frequency_K": 394, "widest_gap_cm-1": 59, "branch_groups": [{"branches": 12, "range_cm-1": [0, 108], "kinetic_energy_percent": {"Cu": 59, "S": 18, "Sn": 14}}, {"branches": 12, "range_cm-1": [115, 172], "kinetic_energy_percent": {"Cu": 73, "W": 12}}, {"branches": 3, "range_cm-1": [231, 235], "kinetic_energy_percent": {"S": 81, "Cu": 18}}, {"branches": 5, "range_cm-1": [253, 262], "kinetic_energy_percent": {"S": 84, "Cu": 15}}, {"branches": 3, "range_cm-1": [273, 276], "kinetic_energy_percent": {"S": 88, "Cu": 11}}, {"branches": 5, "range_cm-1": [285, 294], "kinetic_energy_percent": {"S": 90}}, {"branches": 4, "range_cm-1": [308, 368], "kinetic_energy_percent": {"S": 87, "Sn": 13}}, {"branches": 3, "range_cm-1": [425, 430], "kinetic_energy_percent": {"S": 82, "W": 17}}, {"branches": 1, "range_cm-1": [438, 439], "kinetic_energy_percent": {"S": 99}}], "zero_point_energy_meV_per_atom": 38.2, "vibrational_free_energy_meV_per_atom": {"50 K": 38, "100 K": 34, "200 K": 17, "298 K": -11, "600 K": -136, "1000 K": -361}, "vibrational_entropy_J_per_K_mol_atoms": {"50 K": 3.6, "100 K": 10.5, "200 K": 22.3, "298 K": 30.9, "600 K": 47.5, "1000 K": 60.0}, "isochoric_heat_capacity_J_per_K_mol_atoms": {"50 K": 6.6, "100 K": 13.5, "200 K": 20.3, "298 K": 22.6, "600 K": 24.3, "1000 K": 24.7}, "isochoric_specific_heat_at_298_K_J_per_g_K": 0.384, "mean_on_site_force_constant_N_per_m": {"Cu": 76, "Sn": 208, "W": 470, "S": 161}, "rms_displacement_along_one_axis_at_298_K_Å": {"Cu": 0.119, "Sn": 0.091, "W": 0.084, "S": 0.099}, "rms_displacement_along_one_axis_at_0_K_Å": {"Cu": 0.051, "Sn": 0.038, "W": 0.031, "S": 0.05}}, "ground_state": {"method": "r²SCAN", "program": "dft", "energy_above_hull_meV_per_atom": 0, "magnetic_order": "none"}, "notes_on_the_results": {"notes": ["The optical frequencies at Γ are without the shift of the longitudinal modes, which takes none above the highest.", "The zone's boundary is listed only where a wave doubles the cell. The softest mode there has 44% of its kinetic energy on Cu, 25% on S and 23% on W, and moves the atoms mostly across the wavevector. S moves furthest.", "The remaining notes are on the crystal's structure and ground state.", "Learned potentials relaxed some other structures of this formula and put them higher, and DFT didn't calculate them, so one may still be lower."]}, "run_times": {"this_property": ["r²SCAN single point (16 atoms, 6×6×6 k-mesh): 32 s on 4 vCPUs (AMD EPYC).", "r²SCAN single point, 26 runs: from 31 s (16 atoms, 6×6×6 k-mesh) to 2.5 min (32 atoms, 108 k-points) on 16 vCPUs (AMD EPYC), summing to 34 min.", "r²SCAN DFPT permittivity and Born charges with their ground state (16 atoms, 5×5×5 k-mesh, further k-points of its own for the field's response): 37 s on 16 vCPUs (AMD EPYC).", "phonopy, phonon spectrum and thermal properties from given force constants (16 atoms): 2 s on 4 vCPUs (AMD EPYC).", "phonopy, phonon density of states from given force constants (16 atoms): 2 s on 4 vCPUs (AMD EPYC).", "phonopy, phonon dispersion from given force constants (16 atoms): 2 s on 4 vCPUs (AMD EPYC).", "Together these used 9.2 vCPU-hours."]}}